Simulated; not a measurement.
{"formula": "Tl2BiAuCl6", "space_group": "P1", "property": "electric field gradients and quadrupole couplings", "method": {"name": "r²SCAN+rVV10", "program": "dft", "known_error": "These runs use's own PAW data, which differ from the ground state's."}, "notes": ["Spin–orbit coupling is left out, which can move the gradients at and beside Tl, Bi and Au. In our tests it moved some heavy elements' by next to nothing, and Bi's in Bi₂Se₃ by over half.", "We haven't compared a gradient at Tl1 and Tl2 with measurement, so the known error doesn't cover it.", "The remaining notes are on the crystal's structure and ground state.", "Without spin–orbit coupling, the gap in r²SCAN+rVV10 of a compound of Pb, Bi or Po can be far wider than the real one, as it is in PbTe and Bi₂Te₃.", "With spin–orbit coupling a gap in r²SCAN+rVV10 is usually too narrow, so it needn't be nearer the real one than the gap without."], "caution": "The crystal's structure or ground state is in some doubt; see the notes after the results.", "values": {"sites": {"Tl1": {"Vzz_1e21_V_per_m2": 7.83, "asymmetry": 0.64}, "Tl2": {"Vzz_1e21_V_per_m2": 6.73, "asymmetry": 0.33}, "Bi": {"Vzz_1e21_V_per_m2": 5.67, "asymmetry": 0.57, "Vzz_axis": "at 89° to its shortest bond (to Cl)", "isotope": "209Bi", "quadrupole_coupling_size_MHz": 57.8, "highest_NQR_line_MHz": 9.38}, "Au": {"Vzz_1e21_V_per_m2": -34.2, "asymmetry": 0.2, "isotope": "197Au", "quadrupole_coupling_size_MHz": 453, "highest_NQR_line_MHz": 228}, "Cl1": {"Vzz_1e21_V_per_m2": 16.8, "asymmetry": 0.35, "isotope": "35Cl", "quadrupole_coupling_size_MHz": 33.2, "highest_NQR_line_MHz": 16.9}, "Cl2": {"Vzz_1e21_V_per_m2": 11.0, "asymmetry": 0.27, "isotope": "35Cl", "quadrupole_coupling_size_MHz": 21.8, "highest_NQR_line_MHz": 11.0}, "Cl3": {"Vzz_1e21_V_per_m2": 6.86, "asymmetry": 0.26, "isotope": "35Cl", "quadrupole_coupling_size_MHz": 13.5, "highest_NQR_line_MHz": 6.85}, "Cl4": {"Vzz_1e21_V_per_m2": 17.4, "asymmetry": 0.36, "isotope": "35Cl", "quadrupole_coupling_size_MHz": 34.3, "highest_NQR_line_MHz": 17.5}, "Cl5": {"Vzz_1e21_V_per_m2": 10.4, "asymmetry": 0.06, "isotope": "35Cl", "quadrupole_coupling_size_MHz": 20.5, "highest_NQR_line_MHz": 10.2}, "Cl6": {"Vzz_1e21_V_per_m2": 7.22, "asymmetry": 0.32, "isotope": "35Cl", "quadrupole_coupling_size_MHz": 14.3, "highest_NQR_line_MHz": 7.25}}}, "structure": {"cell": {"a": 7.397, "b": 7.154, "c": 7.518, "alpha": 84.6, "beta": 119.62, "gamma": 120.92}, "sites": [["Tl", "1a", 0, 0, 0], ["Tl", "1a", 0.0989, 0.5302, 0.5975], ["Bi", "1a", 0.5791, 0.7577, 0.3284], ["Au", "1a", 0.3461, 0.2494, 0.8065], ["Cl", "1a", 0.1017, 1.0299, 0.4764], ["Cl", "1a", 0.1078, 0.4886, 0.1589], ["Cl", "1a", 0.5261, 0.927, -0.0195], ["Cl", "1a", 0.6139, 0.4533, 0.1449], ["Cl", "1a", 0.6289, 0.056, 0.5515], ["Cl", "1a", 0.7162, 0.5787, 0.6647]], "relaxed_in": "r²SCAN+rVV10", "starting_structure": "a calculated one from the Alexandria database"}, "ground_state": {"method": "r²SCAN+rVV10", "program": "dft", "energy_above_hull_meV_per_atom": 64, "magnetic_order": "none"}, "notes_on_the_results": {"notes": ["The gradients are for atoms at rest. Vzz is the tensor's principal value of largest size. A coupling is the size of eQVzz/h, for the isotope's tabulated quadrupole moment Q (Stone, IAEA, INDC(NDS)-0833, 2021, and for Bi arXiv:2503.19488). A site's number counts its element's sites in the structure's order.", "By Löwdin's projections in the DFT code, Bi's p orbital along the axis of Vzz holds 0.61 electrons, and the two across it 0.62 each on average. These counts move charge from anions to cations, so they compare only between sites with like neighbours, and to about 0.03 electron. In our tests an imbalance of under 0.2 electron followed the gradient poorly.", "The gradient at Au is less sure than the known error says. Those of linear gold(I) were 11 to 38% too small, and those of square-planar gold(III) up to 1.9 mm/s off, most of all where the measured one is near zero.", "The remaining notes are on the crystal's structure and ground state.", "The crystal's relaxation moved far from the starting structure."]}, "run_times": {"this_property": ["r²SCAN+rVV10 single point with electric field gradients (10 atoms, 150 k-points): 62 s on 4 vCPUs (Intel Xeon).", "r²SCAN+rVV10 single point (10 atoms, 150 k-points): 46 s on 16 vCPUs (Intel Xeon).", "Together these used 16 vCPU-minutes."]}}